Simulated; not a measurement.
{"formula": "Ag3TaSe4", "space_group": "P-43m", "property": "lattice thermal conductivity", "of": {"temperature_K": 300}, "method": {"name": "the phonons' Boltzmann equation with three-phonon, four-phonon and isotope scattering, and wave-like tunnelling between branches, on forces from r²SCAN+rVV10", "program": "The DFT code, phono3py 4.13 and FourPhonon 1.3, with our own scripts for the force constants", "known_error": "In our test of r²SCAN near 300 K on 44 crystals that are bonded in three dimensions, it lay typically 13% above single crystals' measured values and 50% above polycrystals', and one in ten was off by a factor of 2."}, "notes": ["The crystal is taken as perfectly ordered, and any mixing of its elements on one kind of site, as in a solid solution, would usually lower the conductivity, and greatly if their masses differ widely.", "The conductivity is a mean over directions, for the perfect lattice as it is at 0 K, whether or not that survives to this temperature.", "The force constants were fitted to the forces in 78 randomly displaced supercells, with Born charges found by perturbation theory with r²SCAN.", "The strongest bonds set the cubic forces' share, which says little of a loosely held atom.", "The carriers' medians are weighted by the heat that each mode carries, and that of the free path needn't be the product of the other two. These medians follow whichever modes still carry the heat, so more scattering can raise them.", "Branches are counted from the lowest at each wavevector.", "The phonons' mesh has 1,331 wavevectors, and a listed mode's share of the heat is that of all its equivalent wavevectors together. The modes nearest Γ also stand for the longer waves that the mesh misses, so their shares, and those of the lowest frequencies, depend on the mesh. The four-phonon rates are sampled at random, so the lifetime and share of a mode that is scattered mostly that way can be far off.", "Tunnelling between branches is in the conductivity, and is left out of the shares of the heat and of the medians.", "Wavevectors q are in the reciprocal axes of the conventional cell.", "The values leave out spin–orbit coupling.", "The remaining notes are on the crystal's structure and ground state.", "r²SCAN+rVV10 puts Cu's and Ag's filled d levels too high, so such a compound's gap is typically 0.6 to 1.1 eV too narrow, and can close."], "structure": {"cell": {"a": 6.152}, "sites": [["Ag", "3c", 0, 0.5, 0.5], ["Ta", "1b", 0.5, 0.5, 0.5], ["Se", "4e", 0.2679, 0.2679, 0.2679]], "relaxed_in": "r²SCAN+rVV10", "starting_structure": "a calculated one, made by putting other elements into a structure from the Materials Project or the Crystallography Open Database and relaxing it with the learned potential PET-OMat"}, "values": {"conductivity_W_per_m_K": 1.7, "isotopically_pure_conductivity_W_per_m_K": 1.7, "conductivity_in_100_nm_grains_W_per_m_K": 1.1, "frequency_below_which_heat_is_carried_in_100_nm_grains_cm-1": {"50%": 26, "90%": 51}, "percent_of_heat_by_the_lowest_three_branches_in_100_nm_grains": 64, "lattice_thermal_diffusivity_mm2_per_s": 1.3, "isochoric_heat_capacity_MJ_per_m3_K": 1.36, "heat_carriers": {"median_free_path_nm": 43, "median_speed_km_per_s": 1.3, "median_lifetime_ps": 33, "percent_of_heat_capacity_that_carries_half_the_heat": 0.96}, "frequency_below_which_heat_is_carried_cm-1": {"50%": 18, "90%": 45}, "percent_of_heat_by_frequency_cm-1": {"0 to 10": 16, "10 to 20": 43, "20 to 30": 15, "30 to 40": 8, "40 to 50": 11, "50 to 60": 3, "over 60": 5}, "percent_of_heat_by_branch": {"1": 27, "2": 29, "3": 20, "4": 6, "5": 7, "6": 7, "7 to 24": 5}, "modes_that_carry_the_most_heat": [{"branch": 3, "at": "q = (1/11, 0, 0)", "equivalent_wavevectors": 6, "frequency_cm-1": 14, "speed_km_per_s": 2.8, "lifetime_ps": 77, "percent_of_heat": 5.4}, {"branch": 3, "at": "q = (1/11, 1/11, 0)", "equivalent_wavevectors": 12, "frequency_cm-1": 17, "speed_km_per_s": 2.3, "lifetime_ps": 66, "percent_of_heat": 5.3}, {"branch": 1, "at": "q = (1/11, 0, 0)", "equivalent_wavevectors": 6, "frequency_cm-1": 5, "speed_km_per_s": 0.94, "lifetime_ps": 640, "percent_of_heat": 5.0}, {"branch": 2, "at": "q = (1/11, 0, 0)", "equivalent_wavevectors": 6, "frequency_cm-1": 5, "speed_km_per_s": 0.94, "lifetime_ps": 640, "percent_of_heat": 5.0}, {"branch": 1, "at": "q = (1/11, 1/11, 0)", "equivalent_wavevectors": 12, "frequency_cm-1": 7, "speed_km_per_s": 0.99, "lifetime_ps": 330, "percent_of_heat": 4.9}, {"branch": 2, "at": "q = (2/11, 1/11, 0)", "equivalent_wavevectors": 24, "frequency_cm-1": 15, "speed_km_per_s": 1.9, "lifetime_ps": 47, "percent_of_heat": 4.2}, {"branch": 2, "at": "q = (1/11, 1/11, 0)", "equivalent_wavevectors": 12, "frequency_cm-1": 12, "speed_km_per_s": 1.7, "lifetime_ps": 63, "percent_of_heat": 2.8}, {"branch": 3, "at": "q = (1/11, 1/11, 1/11)", "equivalent_wavevectors": 8, "frequency_cm-1": 19, "speed_km_per_s": 2.1, "lifetime_ps": 54, "percent_of_heat": 2.3}], "heat_capacity_weighted_anharmonic_linewidth_percent_of_frequency": 2.7, "that_linewidth_without_four_phonon_scattering_percent": 1.3, "cubic_forces_at_classical_thermal_displacements_percent_of_harmonic": 20, "four_phonon_percent_of_heat_carrying_phonons_scattering": 40, "tunnelling_percent_of_conductivity": 4}, "ground_state": {"method": "r²SCAN+rVV10", "program": "dft", "energy_above_hull_meV_per_atom": 11, "magnetic_order": "none"}, "notes_on_the_results": {"notes": ["The conductivity would be 98% higher without four-phonon scattering, and 2% lower in the relaxation-time approximation. The rise without four-phonon scattering is more than those collisions' share suggests, partly since it rests on modes with little other scattering, which are sampled coarsely.", "Our own correction for the longest sound waves, which phono3py's mesh samples poorly, gives 12% of the conductivity.", "The grains' walls are taken to scatter every phonon. The conductivity in grains includes 0.06 W/(m K) of tunnelling, which was calculated again with the walls' scattering added to the modes' widths.", "Tunnelling isn't calculated again for the mean values without four-phonon scattering and with one isotope of each element, but is held at 0.06 W/(m K).", "By the fitted force constants, the lowest optical mode at Γ is 33 cm⁻¹, with 73% of its kinetic energy on Ag and 27% on Se; and the lowest mode of the waves that double the cell, at M, is 14 cm⁻¹, with 67% of its kinetic energy on Ag and 33% on Se. Under 40 cm⁻¹ the fit can be off by tens of cm⁻¹, and can hide a weak instability. A mode can be low because its atoms are heavy, so these shares needn't show which atom is held most loosely.", "A separate calculation of its harmonic spectrum, by frozen waves, found no imaginary mode at its own wavevectors."]}, "run_times": {"this_property": ["Drawing of randomly displaced supercells: 1 s on 4 vCPUs (AMD EPYC).", "r²SCAN+rVV10 single point, 70 runs: from 9 s (24 atoms, 12 k-points) to 32 s (40 atoms, 18 k-points) on 16 vCPUs (AMD EPYC), summing to 17 min.", "r²SCAN+rVV10 single point, 12 runs (24 atoms): from 18 s (2×2×2 k-mesh) to 25 s (9 k-points) on 4 vCPUs (AMD EPYC), summing to 4.1 min.", "r²SCAN DFPT permittivity and Born charges with their ground state (8 atoms, 54 k-points, further k-points of its own for the field's response): 26 s on 4 vCPUs (AMD EPYC).", "phono3py and FourPhonon, phonon Boltzmann transport with three-phonon scattering and randomly sampled four-phonon processes, after a fit of force constants to given forces (8 atoms, 1,331 three-phonon q-points): 84 s on 16 vCPUs (AMD EPYC).", "Together these used 5.2 vCPU-hours."]}}